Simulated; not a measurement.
{"formula": "Ag7FeF12", "space_group": "R-3", "property": "magnetic moments under pressure", "method": {"name": "r²SCAN+U (U = 2.5 eV on Fe), from cells of slightly less and more volume with the shape and atoms relaxed, at 0 K", "program": "dft", "known_error": "In our tests of r²SCAN on three strongly magnetic metals, the net moment's fall with pressure was within 12% of the measured one in two of them, but three times too small in YFe₂, and in 29 crystals whose d ln m/d ln V was 1 or more, another meta-GGA found no magnetic order in half, and typically differed by a factor of two in the rest."}, "notes": ["The remaining notes are on the crystal's structure and ground state.", "r²SCAN+U can choose the wrong magnetic order, or give one to a crystal that really has none."], "caution": "The crystal's structure or ground state is in some doubt; see the notes after the results.", "structure": {"cell": {"a": 10.174, "c": 9.685}, "sites": [["Ag", "3a", 0, 0, 0], ["Ag", "18f", -0.0581, 0.3808, 0.1693], ["Fe", "3b", 0, 0, 0.5], ["F", "18f", 0.1391, 0.4538, 0.7729], ["F", "18f", 0.0358, 0.8605, 0.3901]], "relaxed_in": "r²SCAN+U (U = 2.5 eV on Fe)", "starting_structure": "a calculated one from the Alexandria database"}, "values": {"log_moment_slope_with_log_volume": 0.02, "hydrostatic_bulk_modulus_GPa": 55.0}, "ground_state": {"method": "r²SCAN+U", "program": "dft", "energy_above_hull_meV_per_atom": 23, "magnetic_order": "ferrimagnetic"}, "notes_on_the_results": {"notes": ["With 2% less and more volume (steps of 0.02 in ln V), and the shape and atoms relaxed, in the same magnetic order, the pressure changes by +1.19 and −1.01 GPa, which is a bulk modulus of 55.0 GPa. Each 1% of volume changes a by 0.07% and c by 0.86%.", "The integral of the spin density's size, which is 0.34 μB per atom, changes by −0.01% when squeezed and by +0.06% when stretched, so d ln m/d ln V is 0.02. The net moment doesn't change.", "The remaining notes are on the crystal's structure and ground state.", "The crystal's relaxation moved far from the starting structure.", "The ground state's Fermi level lies about 0.3 eV below a gap of about 1.4 eV, with 2 holes between them for every 20 atoms.", "The crystal comes out as a metal with its U, which suits insulators: a U favours moments, and an order of charges or orbitals that would open a gap can be missed."]}, "run_times": {"this_property": ["r²SCAN+U relaxation in a fixed cell, 7 runs (20 atoms, 320 k-points, spin-polarised): from 33 s (1 step) to 72 s (4 steps) on 16 vCPUs, summing to 6.3 min."]}}